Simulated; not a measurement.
{"formula": "Cu3(CO3)2(OH)2", "space_group": "P2_1/c", "property": "orbital make-up of the electronic states", "method": {"name": "r²SCAN+U (U = 3 eV on Cu), with Löwdin's projections of the states", "program": "our DFT code", "known_error": "In our tests on eleven compounds of Cr to Ni, VASP's U, which acts on other orbitals than our DFT code's, gave the d states 1 to 9 points more of the valence edge, in one made the lowest empty state another band's, and moved the d states' centre up by up to 0.4 eV and the anion's p down by up to 0.6 in the five where those were compared, while another choice of orbitals often changes a share by 10 to 60% of itself."}, "notes": ["Our DFT code projects the states on free atoms' orbitals, made orthogonal by Löwdin's method, and our own script averages over energy, so counts and shares are approximate.", "A shell's centre is the mean energy of the middle 80% of its filled states, over all its element's atoms, and its marks are the means around their 10% and 90% points. Its count includes its share of the bonds, so a formally empty shell has one too.", "What a shell has below the lowest energy that is counted, as in the 2s bands of N, O and F, is left out, so its count can be short.", "Energies are from the valence-band top, and states are counted down to −12 eV. A shell may have gaps between its marks, so its centre is a mean and needn't be a level. Weight in a distant band can pull a mark far out, and the centre too.", "The U lowers the filled states of the shell that it acts on and raises the empty ones, so these figures depend on its size.", "The shares of the highest filled and the lowest empty state are means over any states that are degenerate with them. Those within 0.3 eV can differ, since a flatter band nearby can outweigh that state.", "The rest of the states lies in shells that aren't named, such as most elements' outer s, or in no orbital, as between the atoms. Most metals' empty p shells aren't projected on, so their neighbours' counts and shares take in part of that weight.", "The remaining notes are on the crystal's structure and ground state.", "In our tests on ten oxides and oxychlorides of divalent Cu, the gap in r²SCAN with a U missed measured ones by 0.4 eV on average, and was from 1.0 too narrow to 0.4 too wide.", "r²SCAN+U can choose the wrong magnetic order, or give one to a crystal that really has none."], "caution": "The crystal's structure or ground state is in some doubt; see the notes after the results.", "structure": {"cell": {"a": 5, "b": 5.865, "c": 10.371, "beta": 92.38}, "sites": [["Cu", "2a", 0, 0, 0], ["Cu", "4e", 0.2522, 0.0016, 0.5833], ["H", "4e", 0.1817, 0.7003, 0.8711], ["C", "4e", 0.3303, 0.1975, 0.8181], ["O", "4e", 0.0725, 0.6883, 0.9464], ["O", "4e", 0.1053, 0.0952, 0.8311], ["O", "4e", 0.4326, 0.203, 0.7073], ["O", "4e", 0.4491, 0.2086, 0.4168]], "relaxed_in": "r²SCAN+U (U = 3 eV on Cu)", "starting_structure": "a measured one from the Crystallography Open Database"}, "values": {"filled_shells": {"Cu 3d": {"electrons_per_atom": 9.2, "centre_eV": -3.4, "lower_mark_eV": -5.8, "upper_mark_eV": -1.8}, "H 1s": {"electrons_per_atom": 0.3, "centre_eV": -6.77, "lower_mark_eV": -8.0, "upper_mark_eV": -3.2}, "C 2p": {"electrons_per_atom": 1.4, "centre_eV": -6.31, "lower_mark_eV": -7.5, "upper_mark_eV": -4.3}, "O 2p": {"electrons_per_atom": 4.9, "centre_eV": -3.85, "lower_mark_eV": -7.8, "upper_mark_eV": -1.0}}, "shares_within_0.3_eV_of_the_valence_band_top_percent": {"O 2p": 77, "Cu 3d": 20, "the rest": 2}, "shares_within_0.3_eV_of_the_conduction_band_bottom_percent": {"Cu 3d": 68, "O 2p": 26, "C 2p": 1, "the rest": 5}, "shares_of_the_highest_filled_state_percent": {"O 2p": 76, "Cu 3d": 22, "the rest": 2}, "shares_of_the_lowest_empty_state_percent": {"Cu 3d": 70, "O 2p": 24, "C 2p": 1, "the rest": 6}}, "ground_state": {"method": "r²SCAN+U", "program": "our DFT code", "energy_above_hull_meV_per_atom": 0, "magnetic_order": "antiferromagnetic", "kind_of_order_is_decided_in_this_method": false}, "notes_on_the_results": {"notes": ["The remaining notes are on the crystal's structure and ground state.", "The magnetic order is undecided, since the lowest states are too close to rank with confidence.", "The electrons with a U may settle in several states, and this is the lowest that a search found in this cell."]}, "run_times": {"this_property": ["Our DFT code, r²SCAN+U single point with density of states (30 atoms, 75 k-points, 660-point k-mesh for the density of states, spin-polarised): 6.9 min on 16 vCPUs (AMD EPYC)."]}}